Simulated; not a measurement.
{"formula": "SrCaCoN2", "space_group": "C2/m", "property": "effective masses", "method": {"name": "r²SCAN without spin–orbit coupling or phonons, as the bare bands' conductivity masses, averaged over each edge's carriers at 300 K", "program": "The DFT code and BoltzTraP2 26.3.1", "known_error": "We have no test on magnets or on bands as narrow as its holes', whose masses depend strongly on the functional, and whose real carriers often hop as small polarons."}, "notes": ["A carrier's mass is the harmonic mean over directions.", "The distance to the next band is the least at one k-point, among the states within 0.1 eV of the edge.", "The moments are held in their order, which a real crystal may have lost at 300 K. Another order, even of nearly the same energy, can halve or double a heavy mass.", "Values are capped at 50 mₑ. A heavier mass is only rough, and the interpolation's noise can make it far too light.", "The remaining notes are on the crystal's structure and ground state.", "r²SCAN can choose the wrong magnetic order, or give one to a crystal that really has none."], "caution": "Some of these results are doubtful; see the notes after them.", "structure": {"cell": {"a": 11.539, "b": 4.99, "c": 7.439, "beta": 127}, "sites": [["Sr", "4i", 0.0669, 0, 0.2934], ["Ca", "4i", 0.3186, 0, 0.9399], ["Co", "4i", 0.3713, 0, 0.3739], ["N", "4i", 0.1915, 0, 0.1033], ["N", "4i", 0.4777, 0, 0.6769]], "relaxed_in": "r²SCAN", "starting_structure": "a calculated one, made by putting other elements into a structure from the Materials Project or the Crystallography Open Database and relaxing it with the learned potential PET-OMat"}, "values": {"electron_mass_mₑ": 1.3, "electron_masses_by_direction_mₑ": {"at 7° from the normal to the ab plane": 0.73, "at 7° from a": 1.3, "along b": 6.7}, "electron_density_of_states_mass_mₑ": 1.7, "effective_density_of_conduction_states_at_300_K_per_cm3": 5.7e+19, "distance_to_the_next_conduction_band_of_its_spin_eV": 0.39, "hole_mass_mₑ": 4.0, "hole_masses_by_direction_mₑ": {"along b": 1.4, "at 14° from the normal to the ab plane": "over 50", "at 14° from a": "over 50"}, "hole_density_of_states_mass_mₑ": 7.9, "effective_density_of_valence_states_at_300_K_per_cm3": 5.6e+20, "distance_to_the_next_valence_band_of_its_spin_eV": 0.04}, "ground_state": {"method": "r²SCAN", "program": "dft", "energy_above_hull_meV_per_atom": 42, "magnetic_order": "antiferromagnetic"}, "notes_on_the_results": {"notes": ["Holes: 1.39 mₑ along b, 58 at 14° from the normal to the ab plane and 150 at 14° from a, with a harmonic mean of 4.04. Their density-of-states mass, with all bands and valleys, is 7.94 mₑ. At the edge's own wavevector, the next band of its spin lies 0.15 eV lower. Among the states within 0.1 eV of the edge, that vertical distance falls to about 0.04 eV.", "HSE06 puts a band edge in another valley, so the masses may differ from these.", "The gap of these bands, 0.57 eV, is well under HSE06's, 1.85, but HSE06 can overstate the gaps of such compounds, so either may be the nearer.", "The real crystal may be a metal, without these band edges.", "The magnetic cell is twice as large as the crystal's primitive cell. That folds the bands, so the next band can be the same one, brought from another wavevector.", "The remaining notes are on the crystal's structure and ground state.", "Without a U, the gap in r²SCAN of a compound with moments on an open d shell can be several times too narrow."]}, "run_times": {"this_property": ["r²SCAN single point with band energies, 6 runs (20 atoms, 120 k-points, spin-polarised): from 14 s (bands at 1 k-point) to 84 s (bands at 320 k-points) on 16 vCPUs (AMD EPYC), summing to 5.9 min.", "BoltzTraP2, band interpolation and Boltzmann transport (20 atoms, 12 bands, 551 irreducible k-points): 7 s on 4 vCPUs (Intel Xeon).", "Together these used 94 vCPU-minutes."]}}